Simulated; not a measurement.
{"formula": "Cd4Te3Se", "space_group": "R3m", "property": "point defect", "of": {"defect": "F on Te's site", "site": ["Te", "3a", 0, 0, 0.9364]}, "method": {"name": "r²SCAN+rVV10 supercell at one k-point, searched from several starting structures in PBEsol, corrected for its size, and set against HSE06's band edges", "program": "VASP 6.6.1, with our DFT code for the band edges and the permittivity, and pydefect 0.10.1 for the correction", "known_error": "Twenty donors' levels were 0.15 eV from measured ones on average, but the seven deeper than 0.1 eV were 0.4 off and the worst 1.4; formation energies were 0.5 eV off for Schottky and Frenkel pairs, nearly all in halides, and a like calculation of neutral oxygen vacancies was 0.8 eV off."}, "notes": ["F₂ is taken as no richer than at 1000 K and 1 bar, and all else is at 0 K.", "Only the nearest neighbours are listed, so longer bonds may be left out.", "The remaining notes are on the crystal's structure and ground state.", "Without spin–orbit coupling, a narrow gap in r²SCAN+rVV10 of a compound of Sb, Te, Hg or Tl can be too wide as well as too narrow.", "With spin–orbit coupling a gap in r²SCAN+rVV10 is usually too narrow, so it needn't be nearer the real one than the gap without."], "values": {"host_band_gap_eV": 1.19, "stable_charges": [1, -1], "transition_levels": [{"charges": "+1/-1", "above_valence_band_eV": 1.06, "below_conduction_band_eV": 0.13}], "formation_energy_with_fermi_level_at_valence_band_top_eV": {"+1": 0.41, "-1": 2.54}, "formation_energy_with_fermi_level_in_mid_gap_eV": 1.01, "growth_for_these_energies": {"favours_the_defect": "most", "chemical_potentials_from_elements_at_0_K_eV": {"F": -3.79, "Te": -1.03}, "in_equilibrium_with": ["the phases into which the crystal would decompose, in its place", "elemental Cd", "solid CdSe from the Materials Project", "solid CdF₂ from the Materials Project"]}}, "structure": {"cell": {"a": 4.536, "c": 44.43}, "sites": [["Cd", "3a", 0, 0, 0], ["Cd", "3a", 0, 0, 0.2473], ["Cd", "3a", 0, 0, 0.4948], ["Cd", "3a", 0, 0, 0.7424], ["Te", "3a", 0, 0, 0.184], ["Te", "3a", 0, 0, 0.4315], ["Te", "3a", 0, 0, 0.9364], ["Se", "3a", 0, 0, 0.6829]], "relaxed_in": "r²SCAN+rVV10", "starting_structure": "a calculated one from the Alexandria database"}, "ground_state": {"method": "r²SCAN+rVV10", "program": "our DFT code", "energy_above_hull_meV_per_atom": 14, "magnetic_order": "none"}, "notes_on_the_results": {"notes": ["Charges from +1 to −1 were calculated, in a supercell of 56 atoms whose images lie 12.0 Å apart. There, at one mean-value k-point, away from Γ, VASP relaxed twelve defect structures with PBEsol, and then, with r²SCAN+rVV10, the best at each charge that the defect held. A relaxation stops, often at its first step in the second functional, once it is predicted to gain under 4 meV more in the first or 8 meV in the second, and that gain is counted. One that runs out of steps may have up to 50 meV left. The size correction (after Kumagai and Oba) uses a static permittivity of 10.5 to 10.6 by axis. Of three sites it is on the one that is lowest at a charge of +1, by 0.01 and 0.03 eV in PBEsol. Its other charges were started only there, and on another site its levels may differ.", "Aligned by the mean electrostatic potential, HSE06's valence-band top lies 0.22 eV below r²SCAN+rVV10's, and its conduction-band bottom 0.21 eV above r²SCAN+rVV10's, whose gap is 0.76 eV with the supercell's settings. These values leave out spin–orbit coupling, which narrows the ground state's gap by 0.26 eV. Unless it is said below, a deep level stays put while those edges move, so its depth changes by that edge's shift.", "The level (+1/−1) takes more than one electron at once (negative U), and there the charge 0 lies 0.11 eV higher by a hydrogen-like estimate.", "At a charge of +1, it has 3 Cd at 2.36 to 2.48 Å, where Te had 4 Cd at 2.81 Å (of which 1 Cd is now 4.08 Å away), and lies 0.7 Å off the site. At a charge of −1, it has 3 Cd at 2.23 to 2.96 Å, where Te had 4 Cd at 2.81 Å (of which 1 Cd is now 3.09 Å away), and lies 1.2 Å off the site, and 2 Cd atoms have moved 0.9 Å towards the defect's site.", "These energies put the crystal 14 meV per atom above its competing phases of other formulas, which is within the functional's error, so it is taken as level with them, which narrows the chemical potentials' range or fixes them.", "The remaining notes are on the crystal's structure and ground state.", "Another structure of this formula, one from the Materials Project in space group Pmm2, lies 6 meV per atom below the crystal."]}, "run_times": {"this_property": ["Our DFT code, r²SCAN single point, 2 runs (8 atoms): 11 s (49 k-points) and 16 s (128 k-points) on 4 vCPUs (AMD EPYC).", "Our DFT code, r²SCAN single point with band energies, 3 runs (8 atoms, 100 k-points): from 12 s (bands at 3 k-points) to 24 s (bands at 59 k-points) on 4 vCPUs, summing to 59 s.", "Our DFT code, HSE06 single point (8 atoms, 100 k-points): 95 s on 16 vCPUs (AMD EPYC).", "Our DFT code, r²SCAN DFPT Γ-point phonons, permittivity and Born charges with their ground state (8 atoms, 100 k-points, 675-point k-mesh for the density and further k-points of its own for the field's response): 1.9 min on 16 vCPUs (AMD EPYC).", "pydefect, finite-size charge corrections, 11 runs: 2 to 3 s each on 4 vCPUs, summing to 27 s.", "Its runs, timed or not, include those on the perfect crystal, and any on an element, but not those behind its hull of competing phases."]}}